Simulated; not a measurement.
{"series": "Ions by the loss of X from Fe(CO)3X2, in the gas", "what_changes": "the ligand X", "about": "These values are gathered from the members' own records, and the series may have further members that aren't given here. A pair of members is compared in the methods that have both. The methods disagree on it if two put it in opposite orders, each by more than any stated margin, and it's otherwise too close to tell if one is within that margin. Signs are counted likewise. A percentage is null where the mean size is within the margin. Agreement between methods doesn't show that they're right.", "quantities": [{"quantity": "the threshold at 0 K of dissociative attachment, with the electron on what is lost, in eV", "methods_and_checks": ["A threshold is the least energy that an electron has to bring for the parts at rest, with no barrier or resonance calculated, and a negative one means that the step gives out energy. Single points in PySCF, in a triple-zeta basis with diffuse functions (quadruple zeta for CCSD(T)), on ωB97X-D3(BJ) structures, with a shared spin–orbit shift and, unless the value is vertical, zero-point energy. A member may never have been made. Each ion has the lowest form that any start reached. Other isomers weren't searched for, and may lie lower. Thresholds of attachment aren't checked against measurements."], "members": [{"member": "e⁻ + FeF2(CO)3 → FeF(CO)3 + F⁻ (X = F)", "note": "The methods disagree on the spin of FeF(CO)3: the doublet is lower in r²SCAN-D4, by up to 0.13 eV. The relaxed FeF(CO)3 is taken as the quartet in every method. ωB97M-V lies 0.30 eV outside the other functionals' range for this value, so the main value is unsure. In smaller compounds of transition metals where it did so, CCSD(T) usually lay towards the others. Its own record has more doubts.", "ωB97M-V": 0.89, "PBE0-D3(BJ)": 0.51, "r²SCAN-D4": 0.0, "B2GP-PLYP-D3(BJ)": 0.59}, {"member": "e⁻ + FeCl2(CO)3 → FeCl(CO)3 + Cl⁻ (X = Cl)", "note": "The methods disagree on the spin of FeCl2(CO)3: the triplet is lower in r²SCAN-D4, by up to 0.37 eV. The relaxed FeCl2(CO)3 is taken as the quintet in every method. The methods disagree on the spin of FeCl2(CO)3: the singlet is lower in r²SCAN-D4, by up to 0.57 eV. The relaxed FeCl2(CO)3 is taken as the quintet in every method. Its own record has more doubts.", "PBE0-D3(BJ)": -0.8, "r²SCAN-D4": -1.61, "B2GP-PLYP-D3(BJ)": -1.38}, {"member": "e⁻ + FeI2(CO)3 → FeI(CO)3 + I⁻ (X = I)", "note": "The methods disagree on the spin of FeI2(CO)3: the singlet is lower in r²SCAN-D4 and B2GP-PLYP-D3(BJ), by up to 0.29 eV. The relaxed FeI2(CO)3 is taken as the triplet in every method. The methods disagree on the spin of FeI(CO)3: the quartet is lower in ωB97M-V, by up to 0.02 eV. The relaxed FeI(CO)3 is taken as the doublet in every method. Its own record has more doubts.", "ωB97M-V": -1.31, "PBE0-D3(BJ)": -1.37, "r²SCAN-D4": -1.65, "B2GP-PLYP-D3(BJ)": -2.04}]}, {"quantity": "the threshold at 0 K of dissociative ionisation, in eV", "methods_and_checks": ["A threshold is the least energy that an electron has to bring for the parts at rest, with no barrier or resonance calculated, and a negative one means that the step gives out energy. Single points in PySCF, in a triple-zeta basis with diffuse functions (quadruple zeta for CCSD(T)), on ωB97X-D3(BJ) structures, with a shared spin–orbit shift and, unless the value is vertical, zero-point energy. A member may never have been made. Each ion has the lowest form that any start reached. Other isomers weren't searched for, and may lie lower. The check that follows covers only the members that are marked as within it. On 16 measured thresholds of dissociative ionisation (of halomethanes, three hydrides and three carbonyls), ωB97M-V is off by a mean of 0.25 eV (2.1%), which passes the limit of 3% that was set beforehand, as do its trends."], "members": [{"member": "e⁻ + FeF2(CO)3 → FeF(CO)3⁺ + F + 2 e⁻ (X = F)", "ωB97M-V": 11.6, "PBE0-D3(BJ)": 11.41, "r²SCAN-D4": 11.6, "B2GP-PLYP-D3(BJ)": 11.51}, {"member": "e⁻ + FeCl2(CO)3 → FeCl(CO)3⁺ + Cl + 2 e⁻ (X = Cl)", "note": "The methods disagree on the spin of FeCl2(CO)3: the triplet is lower in r²SCAN-D4, by up to 0.37 eV. The relaxed FeCl2(CO)3 is taken as the quintet in every method. The methods disagree on the spin of FeCl2(CO)3: the singlet is lower in r²SCAN-D4, by up to 0.57 eV. The relaxed FeCl2(CO)3 is taken as the quintet in every method.", "ωB97M-V": 10.54, "PBE0-D3(BJ)": 10.45, "r²SCAN-D4": 10.5, "B2GP-PLYP-D3(BJ)": 10.42}, {"member": "e⁻ + FeI2(CO)3 → FeI(CO)3⁺ + I + 2 e⁻ (X = I)", "note": "The methods disagree on the spin of FeI2(CO)3: the singlet is lower in r²SCAN-D4 and B2GP-PLYP-D3(BJ), by up to 0.29 eV. The relaxed FeI2(CO)3 is taken as the triplet in every method. The methods disagree on the spin of FeI(CO)3⁺: the triplet is lower in r²SCAN-D4, by up to 0.08 eV. The relaxed FeI(CO)3⁺ is taken as the quintet in every method. Its own record has more doubts.", "ωB97M-V": 9.15, "PBE0-D3(BJ)": 9.43, "r²SCAN-D4": 9.89, "B2GP-PLYP-D3(BJ)": 9.39}], "agreement": {"margin": 0.05, "all methods": {"on_each_member's_sign": {"agree": 3, "disagree": 0}, "on_each_pair's_order": {"agree": 3, "disagree": 0}}, "PBE0-D3(BJ) against ωB97M-V": {"on_each_member's_sign": {"agree": 3, "disagree": 0}, "on_each_pair's_order": {"agree": 3, "disagree": 0}, "mean_difference": 0.0, "mean_absolute_difference_as_percent_of_the_mean_size": 1.8, "mean_absolute_difference_in_changes_between_members_as_percent_of_their_mean_size": 19.2}, "r²SCAN-D4 against ωB97M-V": {"on_each_member's_sign": {"agree": 3, "disagree": 0}, "on_each_pair's_order": {"agree": 3, "disagree": 0}, "mean_difference": 0.233, "mean_absolute_difference_as_percent_of_the_mean_size": 2.5, "mean_absolute_difference_in_changes_between_members_as_percent_of_their_mean_size": 31.8}, "B2GP-PLYP-D3(BJ) against ωB97M-V": {"on_each_member's_sign": {"agree": 3, "disagree": 0}, "on_each_pair's_order": {"agree": 3, "disagree": 0}, "mean_difference": 0.01, "mean_absolute_difference_as_percent_of_the_mean_size": 1.4, "mean_absolute_difference_in_changes_between_members_as_percent_of_their_mean_size": 14.7}}}, {"quantity": "the threshold at 0 K of dissociative attachment, with the electron on what remains, in eV", "methods_and_checks": ["A threshold is the least energy that an electron has to bring for the parts at rest, with no barrier or resonance calculated, and a negative one means that the step gives out energy. Single points in PySCF, in a triple-zeta basis with diffuse functions (quadruple zeta for CCSD(T)), on ωB97X-D3(BJ) structures, with a shared spin–orbit shift and, unless the value is vertical, zero-point energy. A member may never have been made. Each ion has the lowest form that any start reached. Other isomers weren't searched for, and may lie lower. Thresholds of attachment aren't checked against measurements."], "members": [{"member": "e⁻ + FeF2(CO)3 → FeF(CO)3⁻ + F (X = F)", "note": "In ωB97M-V, FeF(CO)3⁻ is a mixture of spins (⟨S²⟩ is 2.19, against 2.00 for a pure triplet), and no energy is corrected for that.", "ωB97M-V": 2.16, "PBE0-D3(BJ)": 1.31, "r²SCAN-D4": 0.35, "B2GP-PLYP-D3(BJ)": 1.88}, {"member": "e⁻ + FeCl2(CO)3 → FeCl(CO)3⁻ + Cl (X = Cl)", "note": "The methods disagree on the spin of FeCl2(CO)3: the triplet is lower in r²SCAN-D4, by up to 0.37 eV. The relaxed FeCl2(CO)3 is taken as the quintet in every method. The methods disagree on the spin of FeCl2(CO)3: the singlet is lower in r²SCAN-D4, by up to 0.57 eV. The relaxed FeCl2(CO)3 is taken as the quintet in every method. Its own record has more doubts.", "ωB97M-V": 0.65, "PBE0-D3(BJ)": -0.03, "r²SCAN-D4": -1.05, "B2GP-PLYP-D3(BJ)": 0.14}, {"member": "e⁻ + FeI2(CO)3 → FeI(CO)3⁻ + I (X = I)", "note": "The methods disagree on the spin of FeI2(CO)3: the singlet is lower in r²SCAN-D4 and B2GP-PLYP-D3(BJ), by up to 0.29 eV. The relaxed FeI2(CO)3 is taken as the triplet in every method. The methods disagree on the spin of FeI(CO)3⁻: the singlet is lower in B2GP-PLYP-D3(BJ), by up to 0.92 eV. The relaxed FeI(CO)3⁻ is taken as the triplet in every method. Its own record has more doubts.", "ωB97M-V": -0.98, "PBE0-D3(BJ)": -1.16, "r²SCAN-D4": -1.65, "B2GP-PLYP-D3(BJ)": -1.22}], "agreement": {"margin": 0.05, "all methods": {"on_each_member's_sign": {"agree": 2, "disagree": 1}, "on_each_pair's_order": {"agree": 3, "disagree": 0}}, "PBE0-D3(BJ) against ωB97M-V": {"on_each_member's_sign": {"agree": 2, "disagree": 0, "too_close_to_tell": 1}, "on_each_pair's_order": {"agree": 3, "disagree": 0}, "mean_difference": -0.57, "mean_absolute_difference_as_percent_of_the_mean_size": 45.1, "mean_absolute_difference_in_changes_between_members_as_percent_of_their_mean_size": 21.3}, "r²SCAN-D4 against ωB97M-V": {"on_each_member's_sign": {"agree": 2, "disagree": 1}, "on_each_pair's_order": {"agree": 3, "disagree": 0}, "mean_difference": -1.39, "mean_absolute_difference_as_percent_of_the_mean_size": 110.3, "mean_absolute_difference_in_changes_between_members_as_percent_of_their_mean_size": 36.3}, "B2GP-PLYP-D3(BJ) against ωB97M-V": {"on_each_member's_sign": {"agree": 3, "disagree": 0}, "on_each_pair's_order": {"agree": 3, "disagree": 0}, "mean_difference": -0.343, "mean_absolute_difference_as_percent_of_the_mean_size": 27.2, "mean_absolute_difference_in_changes_between_members_as_percent_of_their_mean_size": 8.6}}}]}